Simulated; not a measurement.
{"subject": "A step of wet etching: the Si–N bond of SiF₂–NH in the ring SiF₂NH(SiH₂NH)₂, attacked in water by OH⁻, with 3 further water molecules", "context": "The cluster is a free molecule that stands for one site of silicon nitride, with no lattice to hold it. The etchant is met in TMAH, KOH and ammonia baths. Clusters and etchants are crossed systematically, so this needn't be a workable etch, and one step's rate isn't a film's etch rate.", "cluster_smiles": "F[Si:1]1(F)N[SiH2]N[SiH2][NH:2]1", "etchant_smiles": "[OH-:3]", "numbered_atoms": "1 is the centre, 2 leaves it, and 3 or an atom like it attacks. Protons on N, O, S and halogens are free to move, so the names are of the starting forms.", "total_charge": -1, "method": {"search": "A learned potential (OrbMol-v2), with a correction for the solvent that we fitted to DFT, searched at random for the complexes, intermediates and saddles, with protons passing directly or by way of the other molecules. It kept only paths on which the named etchant breaks the named bond, though a water may bind the centre too, and which leave the cluster's other bonds whole. So an attack by another of the molecules, on another bond or on a capping group may be faster. Most of that search ran on a quicker network that we taught to copy the potential, which then refined the lowest. All structures are closed shells, so no path by way of radicals, or of the solid's own electrons and holes, was searched.", "structures_and_vibrations": "B3LYP-D4 in PySCF, in a C-PCM continuum of water with SMD's radii (but at least 2 Å for metals), then converged the lowest candidates, followed each saddle downhill to both its ends by relaxations in short steps, and gave the vibrations, by differences of its forces. Its basis is def2-SVP on H to F, and def2-TZVP on heavier atoms without the main groups' f functions, with diffuse functions on N, chalcogens and halogens. Every structure, vibration and energy here is from DFT or beyond. ", "energies": "Final energies are single points by PySCF, in the def2-TZVPD basis with density fitting, in SMD's continuum of water at 25 °C, with SMD18's radii for Br and I and at least 2 Å for each metal. Elements past Kr have def2's scalar-relativistic core potentials, and there is no other relativity, no spin–orbit coupling and no counterpoise correction. The second continuum is C-PCM, with 1.2 times the van der Waals radii (1.32 Å for H, and at least 2.4 Å for metals) and no surface tensions. The values in a vacuum are on the same structures. There most ions with two or more negative charges don't bind their last electrons, which only the basis holds in. CCSD(T) is a composite estimate of its basis limit in a vacuum, with ωB97M-V's solvation energy added: Hartree–Fock in quadruple zeta, MP2's correlation extrapolated from triple and quadruple zeta (both by PySCF), and Psi4's DLPNO-CCSD(T) less its local MP2 in triple zeta, with its normal cut-offs, but for a tight one on pairs and looser ones on triples. The bases are jun-cc-pV(n+d)Z for H, B to F and Al to Cl, cc-pwCVnZ for the d block, and aug-cc-pwCVnZ less its highest diffuse shell for the heavier p block, with core potentials from Cu on. The d block's outer cores and the heavier p block's d shells are correlated, and other cores are frozen. On 14 small reactions of ours, the local approximation was 0.014 eV (0.6% of their mean size) from canonical CCSD(T) on average, and at most 0.04 eV (3%), and bound every complex a little too weakly.", "charges_and_bond_orders": "Charges, Wiberg's bond orders (both in intrinsic atomic orbitals) and frontier levels are ωB97M-V's in SMD. Atoms are numbered by their lines in that point's own structure, and angles are in degrees.", "free_energies": "A free energy adds to each method's energy the zero-point and thermal terms of a rigid rotor and harmonic oscillator, with Grimme's free-rotor entropy for soft modes, at 1 mol/L. Each state is the lowest arrangement that was found for it, with no symmetry number or entropy of conformers, so values are for one bond. Changes of conformer and of hydrogen bonds, the moves of protons away from an intermediate's centre or within the reactants' and products' complexes, and a metal's uptake of water are all taken to be fast.", "barriers_and_rates": "The barrier is the largest rise in free energy along the path, from the separate reactants, their complex, or any intermediate that is reached before that rise's top. B3LYP-D4, with estimated thermal terms, judges which minima off the path are so reached. But where such a minimum seemed deep enough to raise the barrier, and its way in lay within about 30 kJ/mol of that top, ωB97M-V at 25 °C settles it for all methods. Every method's barrier is along the path that is lowest by ωB97M-V, which needn't be its own lowest. Rates are Eyring's, with no tunnelling or recrossing. The continuum is that of pure water at 25 °C at every temperature, which is a rough stand-in for a hot or concentrated bath, and its own entropy is counted in the energy. Bringing molecules together costs a gas's entropy here, so a barrier from the separate reactants probably grows too fast with temperature, by roughly 15 kJ/mol in 100 K, and these rates give no reliable activation energy."}, "known_errors": "These calculations missed their check against measurements, in every method. On 31 measured rates of molecules in water, ωB97M-V's barriers are 13 kJ/mol (17%) off on average, which is over a hundredfold in rate. It orders 49 of 53 clearly different pairs of molecules' rates rightly, but its differences are about as far off as the measured ones are large. Against 19 etch rates of Si, Ge and their compounds, each taken as one site's barrier, it's 27 kJ/mol (30%) off, and orders only 16 of 21 clear pairs rightly, so it doesn't predict selectivities. Its 22 activation energies are 30 kJ/mol (51%) too low on average. No molecule tested an oxidation, fluoride's attack on Si, or any bond of Si or Ge but Si–O, and nothing tested HfO₂, ZrO₂, a low-k film or any III–V compound but AlN. For Si–N bonds, ωB97M-V's barriers are 38 kJ/mol (40%) too low on average against six etch rates of silicon nitride, and they wrongly make it faster than silica in dilute HF. Water's own path also runs in such a bath, so a barrier above water's doesn't mean that this etchant slows the step. In our own tests, three new searches in place of the one, with an earlier and less thorough way of following them up, moved 102 barriers by 4 kJ/mol (6%) on average, 13 of them by over 10, and by at most 26. Converging and vibrating the structures again in a triple-zeta basis on every atom moved 21 smaller cases' barriers by 1.2 kJ/mol (1.4%) on average, and by at most 4. The forces leave out the grid's response. Adding it, on a finer grid, moved 34 structures' free energies by 0.3 kJ/mol on average (0.4% of a typical barrier), and by at most 3.", "separate_reactants": {"about": "The zero of every level is the cluster alone at 1 mol/L, and the etchant together with its waters at 1 mol/L, each in the continuum.", "cluster": {"centre": "Si2", "centre's_charge": 1.97, "centre's_neighbours": [{"atoms": "Si2–N8", "group": "NH(Si), which leaves", "length_ang": 1.686, "bond_order": 0.83, "charge": -1.22, "hydrogen_bonds_accepted": 0}, {"atoms": "Si2–F1", "group": "F", "length_ang": 1.616, "bond_order": 0.62, "charge": -0.58, "hydrogen_bonds_accepted": 0, "angle_from_the_leaving_atom": 112}, {"atoms": "Si2–F3", "group": "F", "length_ang": 1.614, "bond_order": 0.63, "charge": -0.58, "hydrogen_bonds_accepted": 0, "angle_from_the_leaving_atom": 110}, {"atoms": "Si2–N4", "group": "NH(Si)", "length_ang": 1.685, "bond_order": 0.83, "charge": -1.22, "hydrogen_bonds_accepted": 0, "angle_from_the_leaving_atom": 111}], "highest_filled_eV": -9.753, "lowest_empty_eV": 0.739, "imaginary_modes_counted_as_real_per_cm": ["31i", "10i"]}, "etchant_with_its_waters": {"molecules": "OH⁻ + 3 H₂O", "highest_filled_eV": -9.85}}, "mechanism": "associative: the centre takes a new group, and the bond breaks afterwards", "lowest_path_found": [{"point": "the reactants' complex", "molecules": "Si₃H₆N₃F₂⁻ + 4 H₂O", "free_energy_at_25_C_kJ_per_mol": {"ωB97M-V": 27.1, "PBE0-D3(BJ)": 25.4, "r²SCAN-D4": 23.4, "LC-ωPBE-D3(BJ)": 34.1, "ωB97M-V in C-PCM": 24.8}, "energy_without_thermal_terms_by_ωB97M-V_kJ_per_mol": -43.6, "centre": "Si2", "centre's_charge": 1.87, "centre's_neighbours": [{"atoms": "Si2–N8", "group": "N(Si), which leaves", "length_ang": 1.642, "bond_order": 1.0, "charge": -1.38, "hydrogen_bonds_accepted": 2}, {"atoms": "Si2–F1", "group": "F", "length_ang": 1.638, "bond_order": 0.58, "charge": -0.59, "hydrogen_bonds_accepted": 1, "angle_from_the_leaving_atom": 113}, {"atoms": "Si2–F3", "group": "F", "length_ang": 1.632, "bond_order": 0.59, "charge": -0.6, "hydrogen_bonds_accepted": 0, "angle_from_the_leaving_atom": 114}, {"atoms": "Si2–N4", "group": "NH(Si)", "length_ang": 1.706, "bond_order": 0.79, "charge": -1.21, "hydrogen_bonds_accepted": 0, "angle_from_the_leaving_atom": 115}]}, {"point": "saddle 1", "what": "Between the two ends of its descents, Si2–O11 forms.", "unstable_mode_per_cm": "107i", "that_mode_mostly_changes": ["Si2–O11"], "free_energy_at_25_C_kJ_per_mol": {"ωB97M-V": 53.5, "PBE0-D3(BJ)": 59.0, "r²SCAN-D4": 49.4, "LC-ωPBE-D3(BJ)": 62.1, "ωB97M-V in C-PCM": 50.6}, "energy_without_thermal_terms_by_ωB97M-V_kJ_per_mol": -16.4, "centre": "Si2", "centre's_charge": 1.91, "centre's_neighbours": [{"atoms": "Si2–N8", "group": "NH(Si), which leaves", "length_ang": 1.725, "bond_order": 0.76, "charge": -1.21, "hydrogen_bonds_accepted": 0}, {"atoms": "Si2–F1", "group": "F", "length_ang": 1.617, "bond_order": 0.62, "charge": -0.58, "hydrogen_bonds_accepted": 0, "angle_from_the_leaving_atom": 101}, {"atoms": "Si2–F3", "group": "F", "length_ang": 1.62, "bond_order": 0.61, "charge": -0.59, "hydrogen_bonds_accepted": 0, "angle_from_the_leaving_atom": 106}, {"atoms": "Si2–N4", "group": "NH(Si)", "length_ang": 1.691, "bond_order": 0.83, "charge": -1.2, "hydrogen_bonds_accepted": 0, "angle_from_the_leaving_atom": 104}, {"atoms": "Si2–O11", "group": "OH", "length_ang": 2.631, "bond_order": 0.15, "charge": -0.93, "hydrogen_bonds_accepted": 2, "angle_from_the_leaving_atom": 177}]}, {"point": "intermediate 1", "what": "an adduct", "molecules": "Si₃H₈N₃OF₂⁻ + 3 H₂O", "free_energy_at_25_C_kJ_per_mol": {"ωB97M-V": -29.5, "PBE0-D3(BJ)": -18.7, "r²SCAN-D4": -25.6, "LC-ωPBE-D3(BJ)": -23.0, "ωB97M-V in C-PCM": -31.0}, "energy_without_thermal_terms_by_ωB97M-V_kJ_per_mol": -118.1, "centre": "Si2", "centre's_charge": 1.85, "centre's_neighbours": [{"atoms": "Si2–N8", "group": "NH(Si), which leaves", "length_ang": 1.742, "bond_order": 0.74, "charge": -1.19, "hydrogen_bonds_accepted": 0}, {"atoms": "Si2–F1", "group": "F", "length_ang": 1.798, "bond_order": 0.39, "charge": -0.63, "hydrogen_bonds_accepted": 1, "angle_from_the_leaving_atom": 88}, {"atoms": "Si2–F3", "group": "F", "length_ang": 1.705, "bond_order": 0.5, "charge": -0.66, "hydrogen_bonds_accepted": 0, "angle_from_the_leaving_atom": 95}, {"atoms": "Si2–N4", "group": "NH(Si)", "length_ang": 1.767, "bond_order": 0.68, "charge": -1.17, "hydrogen_bonds_accepted": 1, "angle_from_the_leaving_atom": 114}, {"atoms": "Si2–O10", "group": "OH", "length_ang": 1.687, "bond_order": 0.69, "charge": -0.88, "hydrogen_bonds_accepted": 1, "angle_from_the_leaving_atom": 123}]}, {"point": "saddle 2", "what": "Between the two ends of its descents, H26 moves from O12 to N8.", "unstable_mode_per_cm": "994i", "that_mode_mostly_changes": ["O12–H26", "N8–H26"], "free_energy_at_25_C_kJ_per_mol": {"ωB97M-V": 13.5, "PBE0-D3(BJ)": 10.6, "r²SCAN-D4": 2.2, "LC-ωPBE-D3(BJ)": 13.8, "ωB97M-V in C-PCM": 8.9}, "energy_without_thermal_terms_by_ωB97M-V_kJ_per_mol": -60.5, "centre": "Si2", "centre's_charge": 1.88, "centre's_neighbours": [{"atoms": "Si2–N8", "group": "NH₂(Si), which leaves", "length_ang": 1.93, "bond_order": 0.49, "charge": -1.07, "hydrogen_bonds_accepted": 0}, {"atoms": "Si2–F1", "group": "F", "length_ang": 1.717, "bond_order": 0.5, "charge": -0.66, "hydrogen_bonds_accepted": 0, "angle_from_the_leaving_atom": 174}, {"atoms": "Si2–F3", "group": "F", "length_ang": 1.661, "bond_order": 0.57, "charge": -0.61, "hydrogen_bonds_accepted": 0, "angle_from_the_leaving_atom": 87}, {"atoms": "Si2–N4", "group": "NH(Si)", "length_ang": 1.739, "bond_order": 0.74, "charge": -1.2, "hydrogen_bonds_accepted": 0, "angle_from_the_leaving_atom": 94}, {"atoms": "Si2–O11", "group": "OH", "length_ang": 1.678, "bond_order": 0.7, "charge": -0.91, "hydrogen_bonds_accepted": 1, "angle_from_the_leaving_atom": 91}], "other_changing_bonds": [{"atoms": "N8–H26", "length_ang": 1.253, "bond_order": 0.47}, {"atoms": "O12–H26", "length_ang": 1.262, "bond_order": 0.39}]}, {"point": "intermediate 2", "what": "an adduct", "molecules": "Si₃H₉N₃OF₂ + OH⁻ + 2 H₂O", "free_energy_at_25_C_kJ_per_mol": {"ωB97M-V": 7.0, "PBE0-D3(BJ)": 8.7, "r²SCAN-D4": -0.1, "LC-ωPBE-D3(BJ)": 9.2, "ωB97M-V in C-PCM": 3.5}, "energy_without_thermal_terms_by_ωB97M-V_kJ_per_mol": -74.5, "centre": "Si2", "centre's_charge": 1.89, "centre's_neighbours": [{"atoms": "Si2–N8", "group": "NH₂(Si), which leaves", "length_ang": 2.021, "bond_order": 0.4, "charge": -0.96, "hydrogen_bonds_accepted": 0}, {"atoms": "Si2–F1", "group": "F", "length_ang": 1.705, "bond_order": 0.51, "charge": -0.65, "hydrogen_bonds_accepted": 0, "angle_from_the_leaving_atom": 174}, {"atoms": "Si2–F3", "group": "F", "length_ang": 1.654, "bond_order": 0.56, "charge": -0.61, "hydrogen_bonds_accepted": 0, "angle_from_the_leaving_atom": 84}, {"atoms": "Si2–N4", "group": "NH(Si)", "length_ang": 1.736, "bond_order": 0.75, "charge": -1.2, "hydrogen_bonds_accepted": 0, "angle_from_the_leaving_atom": 91}, {"atoms": "Si2–O9", "group": "OH", "length_ang": 1.64, "bond_order": 0.78, "charge": -0.96, "hydrogen_bonds_accepted": 0, "angle_from_the_leaving_atom": 91}]}, {"point": "saddle 3", "what": "Between the two ends of its descents, Si2–N8 breaks and H20 moves from O9 to O12.", "unstable_mode_per_cm": "694i", "that_mode_mostly_changes": ["O9–H20", "O12–H20"], "free_energy_at_25_C_kJ_per_mol": {"ωB97M-V": 4.3, "PBE0-D3(BJ)": 6.4, "r²SCAN-D4": -3.7, "LC-ωPBE-D3(BJ)": 7.6, "ωB97M-V in C-PCM": 3.2}, "energy_without_thermal_terms_by_ωB97M-V_kJ_per_mol": -66.9, "note": "By ωB97M-V, with the thermal terms, it lies under a neighbouring minimum, and so is no barrier from that side.", "centre": "Si2", "centre's_charge": 1.87, "centre's_neighbours": [{"atoms": "Si2–N8", "group": "NH₂(Si), which leaves", "length_ang": 2.136, "bond_order": 0.32, "charge": -0.97, "hydrogen_bonds_accepted": 0}, {"atoms": "Si2–F1", "group": "F", "length_ang": 1.71, "bond_order": 0.5, "charge": -0.66, "hydrogen_bonds_accepted": 0, "angle_from_the_leaving_atom": 171}, {"atoms": "Si2–F3", "group": "F", "length_ang": 1.657, "bond_order": 0.56, "charge": -0.62, "hydrogen_bonds_accepted": 0, "angle_from_the_leaving_atom": 82}, {"atoms": "Si2–N4", "group": "NH(Si)", "length_ang": 1.741, "bond_order": 0.73, "charge": -1.2, "hydrogen_bonds_accepted": 0, "angle_from_the_leaving_atom": 89}, {"atoms": "Si2–O9", "group": "O", "length_ang": 1.605, "bond_order": 0.91, "charge": -1.06, "hydrogen_bonds_accepted": 1, "angle_from_the_leaving_atom": 90}], "other_changing_bonds": [{"atoms": "O9–H20", "length_ang": 1.231, "bond_order": 0.4}, {"atoms": "O12–H20", "length_ang": 1.186, "bond_order": 0.46}]}, {"point": "the products' complex", "molecules": "Si₃H₁₀N₃O₂F₂⁻ + 2 H₂O", "free_energy_at_25_C_kJ_per_mol": {"ωB97M-V": -81.1, "PBE0-D3(BJ)": -67.4, "r²SCAN-D4": -78.8, "LC-ωPBE-D3(BJ)": -71.0, "ωB97M-V in C-PCM": -85.6}, "energy_without_thermal_terms_by_ωB97M-V_kJ_per_mol": -169.3, "centre": "Si2", "centre's_charge": 1.9, "centre's_neighbours": [{"atoms": "Si2–N8", "group": "NH₂(Si), which leaves", "length_ang": 3.931, "bond_order": 0, "charge": -1.01, "hydrogen_bonds_accepted": 1}, {"atoms": "Si2–F1", "group": "F", "length_ang": 1.741, "bond_order": 0.47, "charge": -0.67, "hydrogen_bonds_accepted": 0}, {"atoms": "Si2–F3", "group": "F", "length_ang": 1.724, "bond_order": 0.45, "charge": -0.64, "hydrogen_bonds_accepted": 0}, {"atoms": "Si2–N4", "group": "NH(Si)", "length_ang": 1.734, "bond_order": 0.74, "charge": -1.2, "hydrogen_bonds_accepted": 0}, {"atoms": "Si2–O9", "group": "OH", "length_ang": 1.697, "bond_order": 0.65, "charge": -0.88, "hydrogen_bonds_accepted": 2}, {"atoms": "Si2–O10", "group": "OH", "length_ang": 1.683, "bond_order": 0.69, "charge": -0.93, "hydrogen_bonds_accepted": 0}]}], "barrier": {"at_25_C_kJ_per_mol": {"ωB97M-V": 53.5, "PBE0-D3(BJ)": 59.0, "r²SCAN-D4": 49.4, "LC-ωPBE-D3(BJ)": 62.1, "ωB97M-V in C-PCM": 50.6}, "range_over_the_methods_kJ_per_mol": 12.7, "that_range_as_percent_of_ωB97M-V's_barrier": 24, "by_ωB97M-V_it_runs": "from the separate reactants to saddle 1", "its_parts_by_ωB97M-V_kJ_per_mol": {"energy_in_a_vacuum": -78.7, "the_continuum": 62.4, "zero_point_energy": 10.6, "thermal_enthalpy": -2.8, "minus_T_times_entropy": 62.1}, "the_same_rise_by_the_structures'_B3LYP-D4_kJ_per_mol": 58.2}, "rates": [{"celsius": 25, "barrier_by_ωB97M-V_kJ_per_mol": 53.5, "log10_of_the_rate_per_second_with_1_mol_per_L_of_etchant": {"ωB97M-V": 3.4, "PBE0-D3(BJ)": 2.5, "r²SCAN-D4": 4.1, "LC-ωPBE-D3(BJ)": 1.9, "ωB97M-V in C-PCM": 3.9}, "log10_of_the_dilute_rate_constant_from_the_separate_reactants_by_ωB97M-V_L_per_mol_s": 3.4}, {"celsius": 80, "barrier_by_ωB97M-V_kJ_per_mol": 64.8, "log10_of_the_rate_per_second_with_1_mol_per_L_of_etchant": {"ωB97M-V": 3.3, "PBE0-D3(BJ)": 2.5, "r²SCAN-D4": 3.9, "LC-ωPBE-D3(BJ)": 2.0, "ωB97M-V in C-PCM": 3.7}}], "another_path": {"mechanism": "associative: the centre takes a new group, and the bond breaks afterwards", "points": ["the reactants' complex", "saddle 1", "intermediate 1", {"point": "saddle 4", "what": "Between the two ends of its descents, Si2–N8 breaks, H20 moves from O9 to O10 and H22 moves from O10 to N8.", "unstable_mode_per_cm": "990i", "that_mode_mostly_changes": ["O10–H22", "N8–H22"], "free_energy_at_25_C_kJ_per_mol": {"ωB97M-V": 19.9, "PBE0-D3(BJ)": 15.8, "r²SCAN-D4": 7.9, "LC-ωPBE-D3(BJ)": 18.3, "ωB97M-V in C-PCM": 16.8}, "energy_without_thermal_terms_by_ωB97M-V_kJ_per_mol": -51.8, "centre": "Si2", "centre's_charge": 1.88, "centre's_neighbours": [{"atoms": "Si2–N8", "group": "NH₂(Si), which leaves", "length_ang": 1.938, "bond_order": 0.49, "charge": -1.06, "hydrogen_bonds_accepted": 0}, {"atoms": "Si2–F1", "group": "F", "length_ang": 1.717, "bond_order": 0.5, "charge": -0.66, "hydrogen_bonds_accepted": 0, "angle_from_the_leaving_atom": 174}, {"atoms": "Si2–F3", "group": "F", "length_ang": 1.662, "bond_order": 0.57, "charge": -0.61, "hydrogen_bonds_accepted": 0, "angle_from_the_leaving_atom": 87}, {"atoms": "Si2–N4", "group": "NH(Si)", "length_ang": 1.737, "bond_order": 0.75, "charge": -1.2, "hydrogen_bonds_accepted": 0, "angle_from_the_leaving_atom": 94}, {"atoms": "Si2–O9", "group": "OH", "length_ang": 1.675, "bond_order": 0.7, "charge": -0.9, "hydrogen_bonds_accepted": 1, "angle_from_the_leaving_atom": 91}], "other_changing_bonds": [{"atoms": "N8–H22", "length_ang": 1.248, "bond_order": 0.48}, {"atoms": "O10–H22", "length_ang": 1.272, "bond_order": 0.38}], "other_imaginary_modes_counted_as_real_per_cm": ["28i"]}, "the products' complex"], "barrier_at_25_C_kJ_per_mol": {"ωB97M-V": 53.5, "PBE0-D3(BJ)": 59.0, "r²SCAN-D4": 49.4, "LC-ωPBE-D3(BJ)": 62.1, "ωB97M-V in C-PCM": 50.6}}, "net_reaction": {"about": "That bond's reaction with the neutral reagent, between separate molecules in the continuum with no explicit water, each at 1 mol/L but for water, which is pure. Against eight measured equilibria, ωB97M-V's net reactions are 28 kJ/mol (109%) too favourable for the four in which HF replaces a borate's OH, and 6 (47%) off on average for the rest.", "smiles": "F[Si]1(F)N[SiH2]N[SiH2]N1 + O >> N[SiH2]N[SiH2]N[Si](O)(F)F", "free_energy_at_25_C_kJ_per_mol": {"ωB97M-V": -27.5, "PBE0-D3(BJ)": -31.9, "r²SCAN-D4": -37.4, "LC-ωPBE-D3(BJ)": -24.6, "CCSD(T)": -24.8, "ωB97M-V in C-PCM": -32.3}, "energy_without_thermal_terms_by_ωB97M-V_kJ_per_mol": -66.2}, "other_saddles_or_held_points": {"about": "These are the structures' own B3LYP-D4 energies, with no thermal terms, above the reactants' complex. None is on the paths above.", "list": [{"between": ["intermediate 1", "an adduct"], "is_a_saddle": true, "energy_kJ_per_mol": 10.3, "changing_bonds_ang": ["N–H 1.07", "O–H 1.60", "O–H 1.20", "O–H 1.23", "O–H 1.67"]}, {"between": ["intermediate 1", "an adduct"], "is_a_saddle": true, "energy_kJ_per_mol": 31.0, "changing_bonds_ang": ["O–H 1.31", "O–H 1.14", "O–H 1.47", "O–H 1.05"]}, {"between": ["the reactants' complex", "an adduct"], "is_a_saddle": true, "energy_kJ_per_mol": 41.1, "changing_bonds_ang": ["Si–O 2.45"]}]}, "starts_in_the_search": 8511, "series": ["SiF₂ in a ring of NH and SiH₂, in which what changes is the ring's size", "SiF₂–NH in the ring SiF₂NH(SiH₂NH)₂ with each etchant"], "structures_ang": {"the separate cluster": ["F -2.039 1.115 1.892", "Si -0.765 0.181 1.550", "F -0.505 -0.470 3.004", "N 0.544 1.108 1.037", "Si 1.443 1.020 -0.452", "N 0.535 0.011 -1.515", "Si -0.592 -1.253 -1.204", "N -1.136 -1.027 0.433", "H 0.889 1.803 1.705", "H 1.594 2.366 -1.055", "H 2.806 0.498 -0.174", "H 0.693 0.199 -2.508", "H -0.015 -2.618 -1.315", "H -1.705 -1.165 -2.182", "H -1.747 -1.770 0.783"], "the reactants' complex": ["F 0.647 1.862 -1.158", "Si 0.000 1.251 0.217", "F -1.524 1.791 0.000", "N 0.678 2.106 1.528", "Si 1.466 1.466 2.932", "N 1.405 -0.249 2.831", "Si 0.728 -1.286 1.603", "N 0.108 -0.385 0.316", "O 0.942 -1.562 -2.031", "O -2.238 -1.555 -0.550", "O -0.025 0.444 -3.629", "O -2.701 -0.135 -2.917", "H 0.625 3.126 1.490", "H 0.798 1.969 4.167", "H 2.871 1.958 3.011", "H 1.837 -0.736 3.620", "H -0.315 -2.153 2.235", "H 1.788 -2.242 1.157", "H 0.645 -1.140 -1.166", "H 0.397 -2.359 -2.116", "H -2.910 -1.382 0.127", "H -1.401 -1.122 -0.201", "H 0.352 -0.327 -3.133", "H 0.187 1.196 -3.053", "H -2.570 -0.634 -2.078", "H -1.789 0.097 -3.202"], "saddle 1": ["F -2.533 -0.057 0.853", "Si -1.434 -0.482 -0.255", "F -1.997 0.099 -1.658", "N 0.220 -0.287 0.031", "Si 1.409 -1.512 0.349", "N 0.977 -2.929 -0.539", "Si -0.630 -3.471 -0.847", "N -1.662 -2.191 -0.319", "O 2.318 2.431 0.897", "O 0.854 2.865 -1.472", "O -1.115 2.119 -0.024", "O -0.109 2.296 2.315", "H 0.554 0.674 0.064", "H 1.485 -1.787 1.810", "H 2.738 -1.032 -0.095", "H 1.738 -3.431 -0.998", "H -1.023 -4.694 -0.096", "H -0.746 -3.807 -2.293", "H -2.596 -2.500 -0.044", "H 1.531 2.391 1.487", "H 1.920 2.587 0.010", "H 0.984 2.172 -2.136", "H 0.009 2.583 -0.946", "H -1.969 2.542 -0.187", "H -0.588 2.266 1.398", "H -0.333 3.157 2.696"], "intermediate 1": ["F 0.333 0.233 1.367", "Si -1.145 0.306 0.344", "F -2.561 0.284 -0.605", "N -0.077 0.128 -1.053", "Si 1.386 1.075 -1.074", "N 1.153 2.592 -0.268", "Si 0.015 2.988 0.986", "N -1.361 1.950 0.878", "O 0.651 -2.589 -1.179", "O -1.738 -1.028 1.188", "O 1.681 -2.190 1.426", "O -1.964 -3.328 -0.411", "H -0.592 0.199 -1.932", "H 1.744 1.331 -2.495", "H 2.509 0.303 -0.483", "H 1.888 3.285 -0.427", "H 0.658 2.927 2.326", "H -0.440 4.393 0.798", "H -2.013 -2.544 0.179", "H 1.271 -1.305 1.491", "H -1.147 -1.328 1.893", "H 1.435 -2.475 0.522", "H 0.424 -1.616 -1.196", "H -2.198 2.402 0.512", "H 1.155 -2.756 -1.989", "H -1.068 -3.239 -0.799"], "saddle 2": ["F 2.073 2.458 0.453", "Si 1.598 0.819 0.264", "F 3.117 0.395 0.786", "N 0.311 1.035 1.413", "Si -1.135 0.230 1.891", "N -0.796 -1.459 1.856", "Si 0.731 -2.076 1.367", "N 1.256 -1.066 0.029", "O -0.804 2.815 -1.851", "O -2.401 0.503 -1.943", "O 1.398 1.093 -1.380", "O -0.242 -1.010 -1.973", "H 0.346 1.978 1.806", "H -1.498 0.735 3.242", "H -2.312 0.506 1.018", "H -1.569 -2.118 1.954", "H 1.757 -2.033 2.440", "H 0.571 -3.482 0.926", "H 2.123 -1.450 -0.364", "H -1.443 2.067 -1.889", "H -0.121 -1.778 -2.549", "H -2.780 0.390 -1.057", "H 0.927 0.366 -1.850", "H 0.048 2.359 -1.685", "H -1.617 -0.127 -1.967", "H 0.461 -1.150 -0.935"], "intermediate 2": ["F 1.847 2.549 1.462", "Si 1.124 1.180 0.749", "F 2.592 0.418 0.757", "N 0.676 2.101 -0.652", "Si -0.232 1.917 -2.106", "N 0.102 0.334 -2.718", "Si 0.950 -0.849 -1.816", "N 0.474 -0.522 -0.127", "O 0.165 0.926 2.054", "O -2.509 -0.603 0.143", "O 0.756 -2.607 2.013", "O -1.352 -1.142 2.389", "H 0.990 3.068 -0.545", "H 0.193 2.994 -3.037", "H -1.701 2.064 -1.917", "H -0.400 0.024 -3.551", "H 2.424 -0.755 -1.869", "H 0.521 -2.204 -2.227", "H -0.562 -0.536 -0.091", "H -0.437 0.109 2.172", "H -2.172 -0.803 1.083", "H -2.776 0.328 0.160", "H 0.764 -1.285 0.509", "H 0.477 -3.475 1.688", "H -1.809 -1.120 3.241", "H -0.106 -2.113 2.235"], "saddle 3": ["F 1.765 2.606 1.434", "Si 1.038 1.220 0.745", "F 2.502 0.446 0.772", "N 0.652 2.091 -0.712", "Si -0.334 1.889 -2.108", "N 0.032 0.337 -2.779", "Si 0.924 -0.841 -1.910", "N 0.445 -0.589 -0.222", "O 0.017 0.921 1.946", "O -2.635 -0.848 0.156", "O 0.810 -2.741 1.987", "O -1.245 -1.085 2.422", "H 0.998 3.049 -0.644", "H -0.017 3.002 -3.041", "H -1.796 1.962 -1.827", "H -0.488 0.028 -3.601", "H 2.395 -0.688 -1.960", "H 0.561 -2.192 -2.401", "H -0.581 -0.660 -0.155", "H -0.626 -0.100 2.195", "H -2.235 -0.940 1.067", "H -2.899 0.082 0.093", "H 0.802 -1.317 0.413", "H 0.032 -2.173 2.251", "H -1.645 -0.990 3.298", "H 1.527 -2.469 2.578"], "the products' complex": ["F -2.361 -0.129 -2.659", "Si -1.061 0.435 -1.649", "F 0.191 0.990 -0.601", "N 0.073 -0.610 -2.442", "Si 1.722 -0.860 -2.014", "N 2.016 -1.583 -0.463", "Si 1.863 -0.893 1.111", "N 0.269 -0.869 1.813", "O -1.909 -0.059 -0.264", "O -1.306 2.022 -2.153", "O -0.204 1.329 3.456", "O -2.342 1.900 1.690", "H -0.300 -1.206 -3.178", "H 2.274 -1.796 -3.029", "H 2.491 0.407 -2.051", "H 1.991 -2.605 -0.476", "H 2.677 -1.691 2.063", "H 2.384 0.490 1.044", "H -0.491 -0.623 1.169", "H -2.019 2.102 -2.802", "H 0.531 1.949 3.336", "H -2.751 -0.492 -0.464", "H 0.048 0.525 2.916", "H 0.006 -1.717 2.317", "H -1.610 1.767 2.331", "H -2.183 1.219 0.999"], "saddle 4": ["F -1.391 -1.964 2.051", "Si -1.149 -0.926 0.705", "F -2.800 -0.885 0.529", "N -0.360 0.239 1.723", "Si 0.658 1.620 1.576", "N 0.230 2.411 0.096", "Si -1.146 1.927 -0.825", "N -1.057 0.176 -0.886", "O -0.330 -2.161 -0.075", "O 0.913 -0.843 -2.062", "O 2.479 1.315 -1.732", "O 0.890 -4.195 1.269", "H -0.381 -0.083 2.693", "H 0.446 2.491 2.763", "H 2.107 1.282 1.552", "H 0.576 3.362 -0.042", "H -2.445 2.336 -0.231", "H -1.054 2.505 -2.187", "H -1.826 -0.163 -1.476", "H 0.178 -1.882 -0.881", "H 1.966 0.479 -1.917", "H -0.065 -0.229 -1.528", "H 0.662 -1.027 -2.979", "H 1.877 1.804 -1.141", "H 0.595 -4.141 2.190", "H 0.429 -3.446 0.816"]}, "run_times": ["search by a learned potential (OrbMol-v2) plus a model of solvation (26 atoms): 1,849 s on 32 vCPUs (AMD EPYC).", "convergence of saddles, with the descents to their ends, by B3LYP-D4 in C-PCM water, in PySCF, 9 runs (26 atoms): 486 to 1,309 s each on 8 vCPUs (AMD EPYC, Intel Xeon).", "relaxation of the lowest candidates by B3LYP-D4 in C-PCM water, in PySCF, 6 runs (15 to 26 atoms): 96 to 496 s each on 8 vCPUs (AMD EPYC, Intel Xeon).", "vibrations by B3LYP-D4 in C-PCM water, in PySCF, 10 runs (15 to 26 atoms): 188 to 1,289 s each on 16 vCPUs (AMD EPYC, Intel Xeon).", "def2-TZVPD single points in PySCF, in four functionals in SMD water, and in ωB97M-V also in C-PCM and a vacuum, 15 runs (3 to 26 atoms): 18 to 1,359 s each on 4 vCPUs (AMD EPYC, Intel Xeon).", "search by a learned potential (OrbMol-v2) plus a model of solvation, 3 runs (11 to 18 atoms): 123 to 298 s each on 16 vCPUs (AMD EPYC, Intel Xeon).", "relaxation of the lowest candidates by B3LYP-D4 in C-PCM water, in PySCF, 2 runs (3 to 11 atoms): 17 to 108 s each on 4 vCPUs (AMD EPYC).", "vibrations by B3LYP-D4 in C-PCM water, in PySCF, 2 runs (3 to 11 atoms): 7 to 101 s each on 4 vCPUs (AMD EPYC).", "search by a learned potential (OrbMol-v2) plus a model of solvation (3 atoms): 10 s on 4 vCPUs (AMD EPYC)."]}